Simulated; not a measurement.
{"formula": "LaSc3Al8", "space_group": "P3m1", "property": "optical response and colour of a metal", "method": {"name": "r²SCAN", "program": "dft", "known_error": "In our tests on 21 metals, its reflectance near 633 nm missed the measured one by 4 percentage points in the median, but by 19 to 28 in copper, TiN and AuAl₂, and in an earlier test by 38 in VN."}, "notes": ["The spectrum is that of independent particles, without local fields or spin–orbit coupling. The free electrons' damping isn't calculated, but taken as 0.1 eV. The transitions between bands are smeared by 0.1 eV, and their lifetimes, which would smooth peaks and dips, are left out.", "A reflectance is a flat surface's at normal incidence, and the colour is that of its mirror reflection in daylight. They and ε are means over polarisations. The film is free-standing and has that mean ε, and the sunlight is AM1.5G. The sphere is far smaller than the wavelength, and a value for a range is a mean over photon energy.", "r²SCAN misplaces the f levels of La, so the transitions from or to them are unreliable.", "The lowest plasmon is taken as the first energy at which ε₁ rises through zero with an ε₂ under 2, or under 5 if that zero is sharp. The strongest peak of energy loss can lie far higher. Over 8 eV ε₁ often grazes zero, so the plasmon can be many eV wide, and another zero could have counted. Its energy hasn't been tested against measurement."], "caution": "The crystal's structure or ground state is in some doubt; see the notes after the results.", "structure": {"cell": {"a": 5.425, "c": 9.031}, "sites": [["La", "1a", 0, 0, 0], ["Sc", "1a", 0, 0, 0.3681], ["Sc", "1b", "1/3", "2/3", 0.4989], ["Sc", "1b", "1/3", "2/3", 0.8563], ["Al", "1c", "2/3", "1/3", 0.4376], ["Al", "1c", "2/3", "1/3", 0.93], ["Al", "3d", 0.4965, 0.5035, 0.1961], ["Al", "3d", 0.837, 0.163, 0.6754]], "relaxed_in": "r²SCAN", "starting_structure": "a calculated one from the Alexandria database"}, "values": {"unscreened_plasma_energy_of_free_electrons_eV": 3.41, "least_unscreened_plasma_energy_over_polarisations_eV": 3.3, "polarisation_of_plasmon_and_onset": "none, as they are those of the mean ε", "lowest_plasmon_eV": 14.33, "interband_onset_eV": null, "reflectance_percent": {"450 nm": 59, "550 nm": 59, "633 nm": 60, "650 nm": 60}, "permittivity_at_633_nm": {"ε1": -1.7, "ε2": 29}, "interband_ε2": {"0.5 eV": 78, "0.75 eV": 49, "1 eV": 38, "1.25 eV": 28, "1.5 eV": 27, "2 eV": 27, "3 eV": 18, "5 eV": 9.0}, "plasmonic_quality_−ε1/ε2_at_633_nm": 0.06, "colour_CIELAB": {"L*": 81, "a*": 1, "b*": 0, "C*": 1}, "sunlight_absorbed_by_an_opaque_piece_percent": 39, "daylight_through_a_10_nm_film_percent": 17, "width_of_hyperbolic_range_eV": 0.0, "absorption_of_a_small_sphere_in_water_um2_per_um3": {"400 to 700 nm": 12, "700 to 1350 nm": 4.5}, "mean_interband_ε2_from_800_to_2500_nm": 41}, "ground_state": {"method": "r²SCAN", "program": "dft", "energy_above_hull_meV_per_atom": 46, "magnetic_order": "none"}, "notes_on_the_results": {"notes": ["The free electrons' plasma energy is 3.41 eV (3.3 across c and 3.6 along c). The mean ε₁ first rises through zero at 1.28 eV, but with an ε₂ of 28 that is too damped to count as a plasmon. The lowest zero that is sharp, or has little loss, is the plasmon at 14.33 eV.", "The mean ε₂ of the transitions between bands is already over 1 at 0.3 eV, the lowest energy that is looked at, so no onset is given. A clear window, in which it stays under 1 just above the plasmon, is looked for only where the plasmon lies under 5 eV.", "The absorption of a small sphere of it in water has no strong, clear peak between 0.5 and 5 eV, but rises to 57 μm² per μm³ by 5 eV. The sphere's plasmon needs ε₁ near −3.5 and a small ε₂.", "From 1.12 eV to 1.65 eV, ε₁ is negative for one polarisation and positive for another, and that is the widest of several such stretches. But to count as hyperbolic it has to be larger in size than ε₂ in both, and no such range is 0.05 eV wide. Within that stretch it comes nearest at 1.37 eV, where ε is 7.6 + 29i across c and −9.7 + 26i along c.", "The remaining notes are on the crystal's structure and ground state.", "Another structure of this formula, one from Alexandria in space group R3m, lies 8 meV per atom below the crystal."]}, "run_times": {"this_property": ["r²SCAN single point with independent-particle optics (12 atoms, 320 k-points, 130 bands, k·p interpolation between the k-points): 2.9 min on 4 vCPUs (Intel Xeon)."]}}